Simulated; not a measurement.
{"material": "amorphous Ti₀.₇Al₀.₃O₁.₈₅ on InGaP₂", "family": "amorphous insulators on silicon, germanium and other cubic channels", "design": {"channel": "InGaP2", "host": "Ti", "guest": "Al", "share": 0.3, "nitrogen": 0}, "what": "band alignment of amorphous Ti₀.₇Al₀.₃O₁.₈₅ and InGaP₂(001), as the mean of 10 stacks", "method": "A stack is periodic, with two abrupt interfaces on InGaP₂(001), and has no native oxide, interlayer or hydrogen. No fixed charge is added. Both of the channel's faces end in Ga and In. The insulator has just enough extra anions to take the electrons of the faces' cut bonds. The channel is an unstrained, ordered cell of eight atoms, and not a random alloy. The insulator was melted and quenched between the faces by the learned potential PET-MAD, with every mass set to 25 u, under restraints that keep the channel whole, its back bonds free of anions, the anions apart and the film unpolarised. Then r²SCAN relaxed it for up to about eight steps at one k-point, with the channel's inner planes held, and lined up the two sides by the potentials at their atoms. The insulator's edges are medians over 6 cells of the glass alone, which PET-MAD quenched and r²SCAN relaxed. They are from PBE0 with 1/ε∞ of exact exchange, in one snapshot of PET-MAD's zero-point and 300 K vibrations. The channel's edges are HSE06's at r²SCAN's lattice, with the valence edge raised as spin–orbit coupling raises r²SCAN's. The code is our DFT code, but for the channel's lattice and spin–orbit shift and the glass's ε∞, which are VASP's. VASP is version 6.6.1, in our patched build r9 for the channel, and our patched build r10 for the permittivity. Stacks and cells of the glass are tested by their structures, with limits of our own, and those that fail are left out of the means. A stack fails if no chain of bonds leads through its insulator, if it holds a molecule of N₂, or if it partly crystallised. A cell of the glass fails for either of the last two reasons, and also counts as partly crystallised if neighbouring cations' bond-order vectors q₆ overlap by over 0.5 on average. One with a bond between two anions is also run in r²SCAN on 2×2×2 k-points, and fails unless it has a gap of at least 0.5 eV there. Any that fail several tests are counted under only one. The method's own check against measurements was made without these tests. In 5 of the 6 cells of the glass that count, the conduction edge passes over a different number of empty levels in the snapshot than at rest, so its shift with the vibrations is partly a change of level. PET-MAD gives forces in two ways, as the gradient of its energy and by a quicker direct prediction, which needn't agree with it. The glass alone was quenched with the gradient. The stacks, and the glasses in the method's own check against measurements, were quenched with the direct forces. On average, the middles of the stacks' films are 92% as dense as the glass. The optical permittivity is from r²SCAN in VASP.", "check_against_measurements": {"summary": "This method failed its check, against internal photoemission from one group on 12 channels and photoemission from seven groups on silicon. Between channels, a change in the insulator's conduction edge over the channel's valence edge was 0.68 eV off (root mean square), where 0.5 was allowed and predicting no change gives 0.70. A change of insulator was 0.69 eV off for electrons, against 0.64, and 0.87 for holes, against 0.92. Without silica, both were about twice as far off as predicting no change. Against internal photoemission, the conduction edges of insulators other than silica lay 0.5 eV too low on silicon, on average, and 0.5 eV too high on germanium. Barriers for holes were 0.7 eV too high on average, and Al₂O₃'s and HfO₂'s on silicon 0.9 to 2.3 eV too high. Nine of the alloy channels weren't compared, SiGe among them. The channel's gap, which the barrier for electrons subtracts, is unchecked, as are the density, the permittivity and the bonds.", "properties": {}}, "caveats": ["The potential feels no long-range field, and it sets where the ions near the interface end up, and so the interface's dipole. Melting eight pairs again in r²SCAN moved their mean barriers by up to 0.7 eV, and the standard errors leave that out.", "A stack has a gap if r²SCAN gives it over 0.3 eV at its one k-point. The others are averaged in, and the mean is unsound if they are the majority.", "By our own rule, a cell is partly crystallised if its cations' strongest Bragg peak is over half a perfect crystal's. Glassy ones have 0.15 to 0.4 of it, and some lie between.", "The hybrid's gaps of these glasses can miss those of real films by about 2 eV either way. Silica's is 9.9 eV against a measured 8.9 (Afanas'ev and Stesmans, 2000)."], "percent_of_stacks_with_a_gap": 100.0, "channel_gap_ev": 1.741, "values": {"electron_barrier_ev": 0.961, "hole_barrier_ev": 2.615, "insulator_gap_ev": 5.317, "density_g_cm3": 3.023, "optical_permittivity": 3.773}, "standard_errors_of_sampling": {"electron_barrier_ev": 0.107, "hole_barrier_ev": 0.117, "insulator_gap_ev": 0.141, "density_g_cm3": 0.06, "optical_permittivity": 0.064}, "standard_deviation_between_stacks_ev": 0.217, "with_the_glass_edges_from": {"r2scan": {"electron_barrier_ev": 0.101, "hole_barrier_ev": 1.678}, "hse06": {"electron_barrier_ev": 0.623, "hole_barrier_ev": 2.366}, "dielectric_dependent_pbe0_at_rest": {"electron_barrier_ev": 1.029, "hole_barrier_ev": 2.863}}, "tests_of_the_structures": {"stacks": {"calculated": 10, "passed": 10}, "cells_of_the_glass": {"calculated": 6, "passed": 6}}, "definitions": "The barrier for holes is the channel's valence edge less the insulator's, and that for electrons is the insulator's conduction edge less the channel's. By our own rule, the glass's valence edge passes over one filled level for every 20 anions, which in oxides usually puts it 0.2 to 0.7 eV under the highest, and with nitrogen can put it further. Its conduction edge passes over up to as many empty levels that are spread over fewer than ten atoms.", "run_times": ["r²SCAN and HSE06 on the channel's crystal in our DFT code (8 atoms): 85 s on 16 vCPUs (Intel Xeon).", "melt and quench of the insulator on the channel with PET-MAD, 10 runs (234 atoms): 508 to 1,256 s each on 16 vCPUs (AMD EPYC, Intel Xeon).", "r²SCAN relaxation of the stack in our DFT code, 10 runs (234 atoms): 165 to 894 s each on 16 vCPUs (AMD EPYC, Intel Xeon).", "melt, quench and vibrations of the glass with PET-MAD, on its energy's gradient, 6 runs (114 atoms): 4,438 to 4,756 s each on 4 vCPUs (AMD EPYC).", "r²SCAN relaxation of the glass in our DFT code, 6 runs (114 atoms): 216 to 550 s each on 16 vCPUs (AMD EPYC, Intel Xeon).", "levels of the glass in our DFT code, once with HSE06 and twice with dielectric-dependent PBE0, 6 runs (114 atoms): 362 to 529 s each on 16 vCPUs (AMD EPYC, Intel Xeon)."]}